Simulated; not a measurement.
{"formula": "NaTl3(SeO4)2", "space_group": "P-3m1", "property": "relaxed structure and formation energy", "method": {"name": "r²SCAN", "program": "our DFT code", "known_error": "On oxides and halides in our tests, it missed measured formation enthalpies by 0.07 eV per atom and volumes by 1% on average. Its competing phases and elements may have used any of our builds. Put on one zero, their energies agreed within 0.13 meV per atom in nine of ten, but about one magnetic run in fifty ended in another state."}, "notes": ["A learned potential took the relaxation's first steps, and DFT finished it. No distortion of lower symmetry was looked for, except any that an order of spins or orbitals brings, so the crystal may be unstable against one.", "The values with spin–orbit coupling rest on a further run, with no atom moved. All the others leave it out. In our tests on six compounds, our DFT code and VASP differed by 0.01 eV per atom on average in the coupling's effect on the formation energy.", "The hull is built from a list of measured and predicted phases of these elements, in the same method. Most of those were relaxed by a learned potential and then loosely by DFT, which in a few left the potential's cell as it was.", "Without spin–orbit coupling, which lowers free atoms of Tl, Pb, Bi and Po, the cohesive energy is too high.", "A label such as Tl1 counts that element's sites, in the structure's order.", "The formation energy is relative to bcc Na, hcp Tl, trigonal Se and O₂ molecules.", "Our list of phases has no other structure of this formula, so none was compared.", "The gap in r²SCAN is typically 20 to 30% too narrow, by our tests.", "With spin–orbit coupling a gap in r²SCAN is usually too narrow, so it needn't be nearer the real one than the gap without."], "structure": {"cell": {"a": 5.971, "c": 7.721}, "sites": [["Na", "1a", 0, 0, 0], ["Tl", "1b", 0, 0, 0.5], ["Tl", "2d", "1/3", "2/3", 0.1763], ["Se", "2d", "1/3", "2/3", 0.727], ["O", "2d", "1/3", "2/3", 0.5152], ["O", "6i", 0.1832, 0.8168, 0.802]], "relaxed_in": "r²SCAN", "before_relaxation": {"source": "a calculated one, made by putting other elements into a structure from the Materials Project or the Crystallography Open Database and relaxing it with the learned potential PET-OMat", "space_group": "P-3m1", "cell": {"a": 6.111, "c": 7.867}, "sites": [["Na", "1a", 0, 0, 0], ["Tl", "1b", 0, 0, 0.5], ["Tl", "2d", "1/3", "2/3", 0.1811], ["Se", "2d", "1/3", "2/3", 0.7282], ["O", "2d", "1/3", "2/3", 0.5169], ["O", "6i", 0.1838, 0.8162, 0.8026]]}}, "values": {"formation_energy_eV_per_atom": -1.051, "energy_above_hull_meV_per_atom": 4, "cohesive_energy_eV_per_atom": 3.56, "band_gap_eV": 3.84, "gap_is_direct": true, "least_direct_gap_eV": 3.84, "density_g_per_cm3": 6.42, "volume_Å3_per_atom": 17.03, "magnetic_order": "none", "formation_energy_with_spin_orbit_eV_per_atom": -1.009, "band_gap_with_spin_orbit_eV": 3.68, "least_direct_gap_with_spin_orbit_eV": 3.68, "dimensions_of_bonding": 3, "is_polar": false, "nearest_neighbours_Å": {"Se–O": 1.63, "Na–O": 2.43, "Tl–O": 2.62}, "neighbours": {"Na": "6 O at 2.43 Å [NaO₆ octahedron, angles 85 to 95°]", "Tl1": "12 O (6 at 3.00 and 6 at 3.45 Å)", "Tl2": "7 O (1 at 2.62 and 6 at 3.00 Å) [3 more O at 3.28 Å]", "Se": "4 O (1 at 1.63 and 3 at 1.66 Å) [SeO₄ tetrahedron]", "O1": "1 Se at 1.63 Å and 4 Tl (1 at 2.62 and 3 at 3.45 Å)", "O2": "1 Se at 1.66 Å, 1 Na at 2.43 Å and 3 Tl at 3.00 Å"}, "shortest_distances_of_other_pairs_Å": {"Na–Tl": 3.71}, "lowest_mixture_of_other_formulas": [{"formula": "Tl2SeO4", "space_group": "P2_12_12_1", "share_of_atoms": 0.75, "formation_energy_eV_per_atom": -0.91, "structure_is_from": "the Materials Project"}, {"formula": "Na2SeO4", "space_group": "Fddd", "share_of_atoms": 0.25, "formation_energy_eV_per_atom": -1.49, "structure_is_from": "the Materials Project"}], "energy_above_that_mixture_meV_per_atom": 4}, "notes_on_the_results": {"notes": ["Through its 6 O, Na shares faces with 2 Tl, edges with 6 Tl, and corners with 6 Se. Through its 12 O, Tl1 shares faces with 2 Na and 6 Tl, and edges with 6 Tl and 6 Se. Through its 7 O, Tl2 shares faces with 3 Tl, edges with 3 Na and 3 Se, and corners with 6 Tl and 1 Se. Through its 4 O, Se shares edges with 6 Tl, and corners with 3 Na and 1 Tl.", "No moments survive from a start with parallel spins.", "The band gap is direct, at L. The valence bands are as high at H, to within 0.01 eV."]}, "run_times": {"relaxation_and_ground_state": ["The learned potential PET-MAD, first guess at the structure, which DFT may not use (14 atoms): 16 s on 4 vCPUs (AMD EPYC).", "Our DFT code, r²SCAN single point, 2 runs (14 atoms, 36 k-points): 7 s and 16 s (spin-polarised) on 4 vCPUs (Intel Xeon).", "Our DFT code, r²SCAN relaxation (14 atoms, 36 k-points, 7 steps): 22 s on 4 vCPUs (Intel Xeon).", "Our DFT code, r²SCAN relaxation (14 atoms, 240 k-points, 2 steps): 8 s on 16 vCPUs (Intel Xeon).", "Our DFT code, r²SCAN single point with band energies, 2 runs (14 atoms, 36 k-points): 17 s (bands at 10 k-points) and 19 s (bands at 40 k-points) on 4 vCPUs (Intel Xeon).", "Our DFT code, r²SCAN+SOC single point with band energies, 2 runs (14 atoms, 36 k-points): 10 s (bands at 10 k-points) and 13 s (with a search for the band edges over many further k-points) on 16 vCPUs (Intel Xeon).", "Together these used 15 vCPU-minutes."]}}